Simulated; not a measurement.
{"film": "amorphous In–Ga–Zn oxide (In:Ga:Zn = 5:1:3)", "defect": "one N in place of an O", "series": "N atoms in place of O in amorphous In–Ga–Zn oxide (In:Ga:Zn = 5:1:3), from site to site", "method": "Plane-wave PAW DFT in our DFT code, at the one k-point (¼, ¼, ¼) and at the film's own fixed lattice. r²SCAN found the structures, with the middle of a smooth cutoff at 330 eV in the searches and then at 540 eV. HSE06, DD-PBE0 and HISS are single points at those structures, at 510 eV. DD-PBE0 has 1/ε∞ = 0.255 of exact exchange, by the film's calculated ε∞, and HISS is a double range-separated hybrid. An even number of electrons was relaxed without spin, and then tested for a lower magnetic state in r²SCAN, but not in the hybrids. \"HSE06, relaxed\" is no single point, but has each structure converged again in HSE06. At each charge DFT relaxed starting structures about the site. Where a first round of those gave a form of the wanted sort, with an even number of electrons, a learned potential proposed more. The lowest form of that sort was taken, which needn't be the lowest in the cell. Where hops were searched, it then settled, step by step, into any lower minimum that it reaches with its charge kept, either over less than 0.2 eV or, if that minimum is no hop away, by a way no higher than its lowest hop. The film wasn't annealed about it. At −1 it's the ion N³⁻ at the chosen O's site, or within 2.5 Å of it. At 0 that N has one hole, and at +1 it's bonded to a neighbouring O, wherever the two then lie. A lone N with two holes, or one that is bonded to several O, wasn't searched. A single hole counts as trapped if two atoms have at least 0.45 of its spin in r²SCAN, by Hirshfeld's moments. r²SCAN tends to spread a hole, and to distort the film too little about it. It may find none where a hybrid would, and the hybrids' single points may bind one too weakly. That, or a missed form, would make the correlation energy U too low. A formation energy has the Fermi level at the same method's conduction edge, counts N from ½N₂ and O from ½O₂ at rest, and has Kumagai and Oba's correction for a charge's images. A level (q/q′) is the Fermi level at which those charges' lowest forms tie. Unless they say otherwise, levels are counted from the same method's conduction edge in the perfect cell, with its atoms at rest, so a positive one is in the band. The valence edge is that cell's highest filled level, and a level under it means that the holes would rather be in the band. Two charges' forms may lie at different places, and what is calculated from both then includes the energy of that move. The edges are from a 2×2×2 mesh through Γ. Electrons that spread over more than a quarter of the atoms are the band's, and give no value. Atoms' charges and spins, lengths and harmonic wavenumbers are r²SCAN's, the last with all but the defect's own atoms held. A free energy adds the ideal gases, those atoms' modes and an O₂'s spin states, less the chosen O's three modes for each O of the film that those atoms include or replace, and no other change in the film's vibrations or edges. To see whether the glass itself had relaxed, each of r²SCAN's forms was undone and relaxed, which can miss a gain. A form one hop away wasn't, and may include one. It's the end of a hop that was recorded, and others may end lower. In, Ga and Zn count as bonded to O, F or N within 2.65, 2.35 and 2.5 Å, and to Cl within 0.35 more. Two anions are bonded within 2.1 Å, or 2.3 with Cl. A metal's count of O leaves out an added O₂. Its bond to O is broken or made if it passes that length by 0.15 Å on both sides. Coordinates are in Å from the middle of the defect's anions, or from the O that has most of a lone hole, as are a form's distances to the chosen site and to other forms. The film's change leaves out any atom that is added or taken out, with its bonds.", "film's_making": "The film is modelled by 6 cubic, periodic and stoichiometric cells of 168 atoms, with no surface and no hydrogen of their own. A learned potential cooled each from a melt, at 10 K/ps from 1,900 to 700 K, at no pressure. 2 more of this film's cells were dropped for beginning to crystallise. r²SCAN relaxed the cells to zero pressure, though a cube keeps a shear stress of about 1 GPa, and aged them: it put a vacancy (neutral, and +2) or a proton at each O, or a hydride beside each metal atom, relaxed, undid that and relaxed again, and kept any form that was over 0.04 eV lower with no O–O or metal–metal bond. A wider search can still find lower ones. A sputtered or ALD film isn't made so, and its structure may differ.", "known_errors": "At 30 sites of ten such defects in three compositions, r²SCAN's search was repeated with up to twice the starts and other random shakes. Of their 55 forms, 51 kept their energy within 0.05 eV. The other four differed by 0.3 to 0.5 eV (20 to 35% of r²SCAN's mean gap), two each way, so a search can miss a lower form. In cells four times as large, relaxed again in r²SCAN at the lower cutoff and with no new search, 55 formation energies moved by 0.13 eV, and 39 levels by 0.12 (root mean squares; both about 9% of that gap). Those of charged added O, of two holes and of two trapped electrons moved by up to 0.5. At the same structures, 16 r²SCAN levels differed in VASP by 0.04 eV, and 47 formation energies by 0.08 (root mean squares; 3 and 6% of that gap). From each method's conduction edge, 27 two-electron levels of added O, and of N, F or Cl in an O's place, lay on average 0.60 eV higher in r²SCAN than in the RPA with G₀W₀'s edge, and 0.42 higher in HSE06 (20 and 14% of G₀W₀'s gap). DD-PBE0's and HISS's differed from the RPA's by 2 and 4% of it (root mean squares).", "lab_check": "No energy or level of this defect in an amorphous film was compared with a measurement, so those and their trends with composition are unchecked. In crystals, the enthalpies of making Zn₃N₂, GaN and InN from their metals' oxides and N₂, with O₂ given off, were compared with measured ones, at 298 K and with r²SCAN's harmonic modes. HSE06's were 8% too low (0.39 eV for each N; a root mean square), which misses our bar of 0.2 eV, DD-PBE0's 8%, r²SCAN's 6% and HISS's 3%. HSE06's changes between metals were off by 22% of the measured changes, within our bar of 50%. In crystalline ZnO, the (0/−1) level's depth under the conduction edge was compared with a measured optical threshold. HSE06's was 45% too shallow (0.95 eV), which misses our bar of 0.3 eV, r²SCAN's 72%, DD-PBE0's 30% and HISS's 27%, though a threshold can overstate a level's depth. There HSE06 puts most of the neutral form's hole on N, as is observed. The level's change between oxides is unchecked. HSE06's gap of amorphous InGaZnO₄ is 21% under measured ones, and DD-PBE0's and HISS's are 8 to 9% over.", "cell": {"atoms": "In40 Ga8 Zn24 O96", "side_Å": 12.89, "film's_density_g/cm³": 6.31}, "site": "cell 1, site 108 (In2GaZn), an O that was chosen at random, apart from its cell's others", "that_O_in_the_perfect_film": {"its_metals_(and_how_many_O_each_has)": "Ga at 1.92 Å (4 O), Zn at 2.14 Å (5 O), In at 2.26 Å (6 O), In at 2.28 Å (6 O)", "Bader_charge_e": -1.3, "electron's_potential_energy_over_the_mean_at_O_eV": -0.49, "atoms_within_3.5_Å_of_it_xyz": "O 0.00 0.00 0.00; Ga -1.17 -1.32 -0.75; Zn -0.30 2.11 0.23; In 0.37 -1.42 1.71; In 1.86 0.26 -1.29; O -0.34 -2.79 0.08; O 1.64 2.28 -0.55; O -2.82 -1.16 0.15; O -1.30 -1.29 -2.55; O -1.02 2.50 -1.66; O 2.26 -2.06 0.88; O 1.74 -1.78 -2.00; O -1.46 -0.97 2.84; O 0.84 1.12 -3.04; O 1.67 -0.27 2.91; In -1.36 0.83 -3.07"}, "cell's_gap_eV": {"r²SCAN": 1.08, "HSE06": 2.11, "DD-PBE0": 2.85, "HISS": 3.04, "HSE06, relaxed": 2.16}, "calculated_static_permittivity_in_the_correction": 14.3, "charges": [{"charge": "+1", "starting_structures": "33", "it_is": "N bonded to an O", "bonds": ["O–N at 1.475 Å"], "its_anions": [{"atom": "O", "its_metals_(and_how_many_O_each_has)": "Ga at 1.82 Å (4 O), In at 2.20 Å (6 O)", "Bader_charge_e": -0.94}, {"atom": "N", "its_metals_(and_how_many_O_each_has)": "Zn at 1.96 Å (3 O), In at 2.19 Å (5 O), In at 2.19 Å (5 O)", "Bader_charge_e": -0.81}], "from_the_chosen_site_Å": 0.48, "film's_change": {"furthest_move": "O by 2.20 Å", "move_over_0.5_Å": "5 O and 2 Zn", "bonds_broken": "3 In–O and 4 Zn–O", "bonds_made": "1 In–O, 1 Ga–O and 5 Zn–O"}, "atoms_within_3.5_Å_xyz": "O -0.49 -0.15 -0.53; N 0.49 0.15 0.53; Zn 0.21 2.08 0.72; Ga -1.47 -1.68 -0.53; In 2.19 0.23 -0.85; In 0.39 -1.48 1.99; In -0.87 0.68 -2.54; O -0.74 2.47 -1.22; O -0.45 -2.92 0.34; O 1.22 1.08 -2.62; O 2.03 2.35 -0.18; O 1.89 -1.86 -1.73; O -2.94 -1.15 0.52; O -2.08 -1.13 -2.16; O 2.27 -2.28 1.25", "its_own_atoms'_wavenumbers_cm⁻¹": [924, 652, 585, 480, 358, 186], "highest_filled_Kohn–Sham_level,_where_it's_over_the_valence_edge_and_lies_at_the_defect,_from_the_conduction_edge_eV": {"r²SCAN": -0.56, "HSE06": -1.49, "DD-PBE0": -2.22, "HISS": -2.33, "HSE06, relaxed": -1.44}, "formation_energy_eV": {"r²SCAN": 5.08, "HSE06": 4.94, "DD-PBE0": 5.27, "HISS": 5.26, "HSE06, relaxed": 4.99}, "of_which_the_images'_correction_in_r²SCAN_eV": 0.05, "to_add_for_a_free_energy_eV": {"against": "1 bar of N₂ and 0.2 bar of O₂"}}, {"charge": "0", "starting_structures": "8, of which 2 shared their charge with a band, or had no bond to hold it", "its_anions": [{"atom": "N", "its_metals_(and_how_many_O_each_has)": "Ga at 1.96 Å (3 O), Zn at 2.03 Å (4 O), In at 2.27 Å (5 O), In at 2.31 Å (5 O)", "Bader_charge_e": -1.29, "spin": 0.53}], "atoms_with_at_least_0.1_of_the_hole's_spin": [{"atom": "N", "its_metals_(and_how_many_O_each_has)": "Ga at 1.96 Å (3 O), Zn at 2.03 Å (4 O), In at 2.27 Å (5 O), In at 2.31 Å (5 O)", "Bader_charge_e": -1.29, "spin": 0.53, "is_the_defect's_own_atom": true}, {"atom": "O", "its_metals_(and_how_many_O_each_has)": "Zn at 1.97 Å (4 O), Zn at 2.04 Å (4 O), In at 2.20 Å (6 O), In at 2.21 Å (6 O)", "Bader_charge_e": -1.25, "spin": 0.11, "from_the_first_Å": 2.96, "is_the_defect's_own_atom": false}], "from_the_chosen_site_Å": 0.08, "film's_change": {"furthest_move": "Zn by 0.59 Å", "move_over_0.5_Å": "2 Zn and 1 O", "bonds_broken": "1 Zn–O", "bonds_made": "1 Zn–O"}, "atoms_within_3.5_Å_xyz": "N 0.00 0.00 0.00; Ga -1.21 -1.37 -0.71; Zn -0.19 2.00 0.33; In 1.87 0.24 -1.27; In 0.29 -1.47 1.76; O -0.37 -2.85 0.10; O 1.68 2.30 -0.54; O -1.03 2.33 -1.50; O -2.88 -1.28 0.18; O 2.18 -2.10 0.92; O -1.37 -1.36 -2.52; O 1.77 -1.81 -2.01; O 0.84 1.10 -3.03; In -1.33 0.74 -3.02; O 1.62 -0.33 2.95; O -1.54 -1.03 2.88", "formation_energy_eV": {"r²SCAN": 4.68, "HSE06": 4.86, "DD-PBE0": 4.89, "HISS": 5.06, "HSE06, relaxed": 4.84}}, {"charge": "−1", "starting_structures": "25", "it_is": "a nitride ion", "its_anions": [{"atom": "N", "its_metals_(and_how_many_O_each_has)": "Ga at 1.91 Å (3 O), Zn at 2.00 Å (4 O), In at 2.18 Å (5 O), In at 2.20 Å (5 O)", "Bader_charge_e": -1.55}], "from_the_chosen_site_Å": 0.07, "film's_change": {"furthest_move": "Zn by 0.58 Å", "move_over_0.5_Å": "1 Zn", "bonds_broken": "2 Zn–O", "bonds_made": "2 Zn–O"}, "atoms_within_3.5_Å_xyz": "N 0.00 0.00 0.00; Ga -1.19 -1.29 -0.77; Zn -0.28 1.97 0.24; In 0.33 -1.40 1.63; In 1.79 0.21 -1.27; O -0.37 -2.86 -0.02; O 1.66 2.30 -0.60; O -2.87 -1.26 0.14; O -1.05 2.48 -1.73; O -1.40 -1.28 -2.59; O 2.25 -2.15 0.85; O 1.82 -1.87 -2.10; O 0.83 1.07 -3.09; O -1.52 -1.04 2.86; O 1.69 -0.38 2.95; In -1.36 0.81 -3.11", "its_own_atoms'_wavenumbers_cm⁻¹": [661, 494, 463], "highest_filled_Kohn–Sham_level,_where_it's_over_the_valence_edge_and_lies_at_the_defect,_from_the_conduction_edge_eV": {"HSE06": -1.71, "DD-PBE0": -2.44, "HISS": -2.51, "HSE06, relaxed": -1.77}, "formation_energy_eV": {"r²SCAN": 3.88, "HSE06": 3.71, "DD-PBE0": 3.4, "HISS": 3.52, "HSE06, relaxed": 3.68}, "of_which_the_images'_correction_in_r²SCAN_eV": 0.12, "to_add_for_a_free_energy_eV": {"against": "1 bar of N₂ and 0.2 bar of O₂"}}], "between_the_charges'_forms_in_r²SCAN_Å": {"+1 and 0": 0.5, "+1 and −1": 0.5, "0 and −1": 0.0}, "levels_from_the_conduction_edge_eV": {"(+1/−1)": {"r²SCAN": -0.6, "HSE06": -0.62, "DD-PBE0": -0.94, "HISS": -0.87, "HSE06, relaxed": -0.66}, "(+1/0)": {"r²SCAN": -0.39, "HSE06": -0.08, "DD-PBE0": -0.39, "HISS": -0.2, "HSE06, relaxed": -0.15}, "(0/−1)": {"r²SCAN": -0.81, "HSE06": -1.15, "DD-PBE0": -1.49, "HISS": -1.54, "HSE06, relaxed": -1.16}}, "those_levels_over_the_valence_edge_eV": {"(+1/−1)": {"r²SCAN": 0.48, "HSE06": 1.49, "DD-PBE0": 1.91, "HISS": 2.18, "HSE06, relaxed": 1.5}, "(+1/0)": {"r²SCAN": 0.69, "HSE06": 2.02, "DD-PBE0": 2.46, "HISS": 2.85, "HSE06, relaxed": 2.01}, "(0/−1)": {"r²SCAN": 0.27, "HSE06": 0.95, "DD-PBE0": 1.36, "HISS": 1.51, "HSE06, relaxed": 1.0}}, "correlation_energy_U,_the_second_electron's_level_less_the_first's_eV": {"r²SCAN": -0.42, "HSE06": -1.07, "DD-PBE0": -1.1, "HISS": -1.34, "HSE06, relaxed": -1.01}, "stablest_of_these_charges_at_the_conduction_edge,_before_any_hop": {"r²SCAN": "−1", "HSE06": "−1", "DD-PBE0": "−1", "HISS": "−1", "HSE06, relaxed": "−1"}, "those_methods_agree_on_it": true, "formation_energy_of_this_site's_bare_vacancy,_before_any_settling_elsewhere,_by_charge_eV": {"+2": {"r²SCAN": 3.64, "HSE06": 3.69, "DD-PBE0": 4.36, "HISS": 4.69}, "0": {"r²SCAN": 4.38, "HSE06": 4.24, "DD-PBE0": 4.27, "HISS": 4.74, "HSE06, relaxed": 4.25}}, "energy_of_filling_it_from_½N₂,_with_electrons_at_the_conduction_edge_eV": {"from charge 0 to −1": {"r²SCAN": -0.51, "HSE06": -0.53, "DD-PBE0": -0.87, "HISS": -1.22, "HSE06, relaxed": -0.56}, "from charge +2 to −1": {"r²SCAN": 0.23, "HSE06": 0.02, "DD-PBE0": -0.96, "HISS": -1.17}}, "note_on_the_runs": "A run of rough relaxations has up to four, with the time of all and the steps of the longest.", "run_times": ["rough r²SCAN relaxations of a search, in our DFT code, 33 runs (168 atoms): 71 to 2,286 s each on 4 vCPUs (AMD EPYC, Intel Xeon).", "relaxations with a learned potential, and not DFT, 2 runs (168 atoms): 5 to 6 s each on one shared H100.", "r²SCAN relaxation and single point, in our DFT code, 6 runs (168 atoms): 182 to 338 s each on 8 vCPUs (AMD EPYC, Intel Xeon).", "single points in HSE06, DD-PBE0, HISS, with the search for lower states, in our DFT code, 2 runs (168 atoms): 39 to 47 s each on one H100.", "HSE06 relaxation and single point, in our DFT code, 2 runs (168 atoms): 23 to 26 s each on one H100.", "r²SCAN force constants by finite differences, in our DFT code, 3 runs (168 atoms): 235 to 659 s each on 8 vCPUs (AMD EPYC).", "single points in HSE06, DD-PBE0, HISS, with the search for lower states, in our DFT code (168 atoms): 6,185 s on 16 vCPUs (AMD EPYC).", "HSE06 relaxation and single point, in our DFT code (168 atoms): 1,954 s on 16 vCPUs (AMD EPYC).", "the molecule N₂ in each method, with its modes, in our DFT code (2 atoms): 208 s on 8 vCPUs (AMD EPYC 9755).", "the molecule O₂ in each method, in our DFT code (2 atoms): 43 s on one H200.", "rough r²SCAN relaxations of a search, in our DFT code (168 atoms): 58 s on 8 vCPUs (AMD EPYC).", "r²SCAN relaxation and single point, in our DFT code (168 atoms): 18 s on one H200.", "single points in HSE06, DD-PBE0, HISS, with the search for lower states, in our DFT code (168 atoms): 40 s on one H200.", "HSE06 relaxation and single point, in our DFT code (168 atoms): 23 s on one H200.", "single points in r²SCAN, HSE06, DD-PBE0, HISS, with the search for lower states, in our DFT code (168 atoms): 125 s on one H100.", "single points in HSE06, with the search for lower states, in our DFT code (168 atoms): 44 s on one H200."]}